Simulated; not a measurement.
{"formula": "HfTaGa6", "space_group": "P4/mmm", "property": "optical response and colour of a metal", "method": {"name": "r²SCAN", "program": "dft", "known_error": "In our tests on 21 metals, its reflectance near 633 nm missed the measured one by 4 percentage points in the median, but by 19 to 28 in copper, TiN and AuAl₂, and in an earlier test by 38 in VN."}, "notes": ["The spectrum is that of independent particles, without local fields or spin–orbit coupling. The free electrons' damping isn't calculated, but taken as 0.1 eV. The transitions between bands are smeared by 0.1 eV, and their lifetimes, which would smooth peaks and dips, are left out.", "A reflectance is a flat surface's at normal incidence, and the colour is that of its mirror reflection in daylight. They and ε are means over polarisations. The film is free-standing and has that mean ε, and the sunlight is AM1.5G. The sphere is far smaller than the wavelength, and a value for a range is a mean over photon energy.", "The lowest plasmon is taken as the first energy at which ε₁ rises through zero with an ε₂ under 2, or under 5 if that zero is sharp. The strongest peak of energy loss can lie far higher. Over 8 eV ε₁ often grazes zero, so the plasmon can be many eV wide, and another zero could have counted. Its energy hasn't been tested against measurement."], "values": {"unscreened_plasma_energy_of_free_electrons_eV": 3.66, "least_unscreened_plasma_energy_over_polarisations_eV": 3.25, "polarisation_of_plasmon_and_onset": "across c", "lowest_plasmon_eV": 15.77, "interband_onset_eV": null, "reflectance_percent": {"450 nm": 61, "550 nm": 54, "633 nm": 52, "650 nm": 52}, "permittivity_at_633_nm": {"ε1": 19, "ε2": 23}, "interband_ε2": {"0.5 eV": 26, "0.75 eV": 24, "1 eV": 19, "1.25 eV": 21, "1.5 eV": 22, "2 eV": 23, "3 eV": 34, "5 eV": 14}, "colour_CIELAB": {"L*": 79, "a*": -1, "b*": -6, "C*": 6}, "sunlight_absorbed_by_an_opaque_piece_percent": 46, "daylight_through_a_10_nm_film_percent": 14, "width_of_hyperbolic_range_eV": 0.0, "absorption_of_a_small_sphere_in_water_um2_per_um3": {"400 to 700 nm": 5.9, "700 to 1350 nm": 3.3}, "mean_interband_ε2_from_800_to_2500_nm": 22}, "structure": {"cell": {"a": 3.815, "c": 8.868}, "sites": [["Hf", "1a", 0, 0, 0], ["Ta", "1d", 0.5, 0.5, 0.5], ["Ga", "1b", 0, 0, 0.5], ["Ga", "1c", 0.5, 0.5, 0], ["Ga", "4i", 0, 0.5, 0.2544]], "relaxed_in": "r²SCAN", "starting_structure": "a calculated one, made by putting other elements into a structure from the Materials Project or the Crystallography Open Database and relaxing it with the learned potential PET-OMat"}, "ground_state": {"method": "r²SCAN", "program": "dft", "energy_above_hull_meV_per_atom": 0, "magnetic_order": "none"}, "notes_on_the_results": {"notes": ["The free electrons' plasma energy is 3.66 eV (3.8 across c and 3.3 along c). The plasmon is given for light polarised across c, where the crystal conducts best. That polarisation's ε₁ first rises through zero at 0.61 eV, but with an ε₂ of 26 that is too damped to count as a plasmon. The lowest zero that is sharp, or has little loss, is the plasmon at 15.77 eV.", "Up to 8 eV, the mean ε₂ of the transitions between bands has local peaks of 26 at 0.6 eV and 39 at 2.7 eV. For light polarised across c, the ε₂ of the transitions between bands is already over 1 at 0.3 eV, the lowest energy that is looked at, so no onset is given. A clear window, in which it stays under 1 just above the plasmon, is looked for only where the plasmon lies under 5 eV.", "At 633 nm, depending on the polarisation, it reflects 50% across c and 55% along c, a contrast of 6 points by the unrounded values.", "The absorption of a small sphere of it in water has no strong, clear peak between 0.5 and 5 eV, but rises to 34 μm² per μm³ by 5 eV. The sphere's plasmon needs ε₁ near −3.5 and a small ε₂.", "From 2.83 eV to 3.28 eV, ε₁ is negative for one polarisation and positive for another, and that is the widest of several such stretches. But to count as hyperbolic it has to be larger in size than ε₂ in both, and no such range is 0.05 eV wide. Within that stretch it comes nearest at 3.01 eV, where ε is 4.8 + 34i across c and −4.8 + 33i along c."]}, "run_times": {"this_property": ["r²SCAN single point with independent-particle optics (8 atoms, 486 k-points, 109 bands, k·p interpolation between the k-points): 54 s on 4 vCPUs (AMD EPYC)."]}}